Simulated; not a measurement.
{"formula": "Rb2MnF6", "space_group": "P6_3mc", "property": "relaxed structure and formation energy", "method": {"name": "r²SCAN+U (U = 1.7 eV on Mn)", "program": "dft", "known_error": "On oxides and halides with a U in our tests, it missed measured formation enthalpies by 0.03 eV per atom and volumes by 1% on average. Its competing phases and elements may have used one too. Put on one zero, their energies agreed within 0.13 meV per atom in nine of ten, but about one magnetic run in fifty ended in another state."}, "notes": ["The hull is built from a list of measured and predicted phases of these elements, in the same method. Most of those were relaxed by a learned potential and then loosely by DFT, which in a few left the potential's cell as it was.", "The energies of the metals with a U, and of O₂, F₂ and Cl₂, each have a shift that is fitted to measured formation enthalpies.", "In our tests on fluorides of Cr and Co, the method favoured the metal's higher valence by about 0.2 eV per metal atom, which bears on the energy above the hull.", "A label such as Rb1 counts that element's sites, in the structure's order.", "The formation energy is relative to bcc Rb, Mn's fitted energy and F₂'s fitted energy.", "In our tests on five chlorides and bromides, the gap in r²SCAN with a U was up to 1.5 eV too narrow. We have tested no fluoride, whose gap may be several eV too narrow.", "r²SCAN+U can choose the wrong magnetic order, or give one to a crystal that really has none."], "caution": "Some of these results are doubtful; see the notes after them.", "structure": {"cell": {"a": 5.91, "c": 9.6}, "sites": [["Rb", "2a", 0, 0, 0], ["Rb", "2b", "1/3", "2/3", 0.2257], ["Mn", "2b", "1/3", "2/3", 0.8437], ["F", "6c", 0.1857, 0.8143, 0.7387], ["F", "6c", 0.477, 0.523, 0.9543]], "relaxed_in": "r²SCAN+U (U = 1.7 eV on Mn)", "before_relaxation": {"source": "a measured one from the Crystallography Open Database", "space_group": "P6_3mc", "cell": {"a": 5.855, "c": 9.503}, "sites": [["Rb", "2a", 0, 0, 0], ["Rb", "2b", "1/3", "2/3", 0.21], ["Mn", "2b", "1/3", "2/3", 0.855], ["F", "6c", 0.195, 0.805, 0.75], ["F", "6c", 0.472, 0.528, 0.96]]}}, "values": {"formation_energy_eV_per_atom": -2.939, "energy_above_hull_meV_per_atom": 0, "band_gap_eV": 4.13, "gap_is_direct": true, "least_direct_gap_eV": 4.13, "density_g_per_cm3": 3.89, "volume_Å3_per_atom": 16.13, "magnetic_order": "ferromagnetic", "kind_of_order_is_decided_in_this_method": false, "net_moment_μB_per_formula_unit": 3.0, "dimensions_of_bonding": 3, "is_polar": true, "nearest_neighbours_Å": {"Mn–F": 1.81, "Rb–F": 2.93}, "neighbours": {"Rb1": "12 F (3 at 2.98, 6 at 3.00 and 3 at 3.15 Å) [RbF₁₂ cuboctahedron]", "Rb2": "12 F (3 at 2.93, 6 at 2.96 and 3 at 2.99 Å) [RbF₁₂ anticuboctahedron]", "Mn": "6 F (3 at 1.81 and 3 at 1.82 Å) [MnF₆ octahedron]", "F1": "1 Mn at 1.82 Å and 4 Rb (2 at 2.96, 1 at 2.98 and 1 at 3.15 Å)", "F2": "1 Mn at 1.81 Å and 4 Rb (1 at 2.93, 1 at 2.99 and 2 at 3.00 Å)"}, "shortest_distances_of_other_pairs_Å": {"Rb–Mn": 3.59}, "lowest_mixture_of_other_formulas": [{"formula": "Rb3MnF7", "space_group": "P4/mbm", "share_of_atoms": 0.611, "formation_energy_eV_per_atom": -2.93, "structure_is_from": "the Materials Project"}, {"formula": "RbMnF5", "space_group": "Pmc2_1", "share_of_atoms": 0.389, "formation_energy_eV_per_atom": -2.796, "structure_is_by_analogy": true}], "energy_above_that_mixture_meV_per_atom": -62}, "measured": ["Measured at an unlisted temperature: a = 5.855 Å and c = 9.503 Å (Bode and Wendt, Zeitschrift für anorganische und allgemeine Chemie 269, 165, 1952; COD 1534283). The relaxed volume is 2.9% larger. In the measured cell, the relaxed fractional coordinates put every atom within 0.20 Å of its measured place. One Rb atom's nearest Mn in the measured crystal lies at 3.37 Å, and in the relaxed one those two lie 3.67 Å apart. One Mn atom's 6 nearest F in the measured crystal lie at a mean of 1.72 Å, and in the relaxed one the same atoms lie at a mean of 1.82 Å. Either the calculation or the measurement may be at fault, since published coordinates are often much less sure than the cell.", "Measured: density 3.98 g/cm³ (hexagonal, K2MnF6 type, X-ray density).", "Measured: volume 15.67 Å³/atom (diffraction)."], "notes_on_the_results": {"notes": ["DFT reaches this structure both by itself and after a learned potential has taken the relaxation's first steps. No distortion of lower symmetry was looked for, except any that an order of spins or orbitals brings, so the crystal may be unstable against one.", "Another state ties with parallel spins, which are shown by convention.", "The lowest orders that were compared lie within 1 meV per magnetic atom of each other, so in this method the crystal would order only below about 10 K, if at all, unless other pairs of spins couple more strongly.", "Another structure of this formula, a measured one (COD 1534284) in space group Fm-3m, is level with the crystal, and its volume is about 6% larger.", "The relaxed crystal is itself among the listed phases, one from the Materials Project, and the Materials Project or the COD lists a sample in its space group.", "The magnetic order is undecided, since the lowest states are too close to rank with confidence.", "Occupations of the d shells' natural orbitals, out of 1 for each spin, with U = 1.7 eV on Mn: Mn, majority 0.99 × 3, 0.40 × 2 and minority 0.29 × 2, 0.13 × 3.", "The band gap is direct, at M. Both edges of the gap belong to the majority spin. The conduction bands are as low at L, to within 0.01 eV."]}, "run_times": {"relaxation_and_ground_state": ["r²SCAN+U single point, 6 runs (18 atoms, spin-polarised): from 12 s (48 k-points) to 60 s (196 k-points) on 4 vCPUs, summing to 2.5 min.", "r²SCAN+U single point, 6 runs (spin-polarised): from 10 s (36 atoms, 32 k-points, light settings) to 89 s (36 atoms, 96 k-points) on 16 vCPUs, summing to 2.8 min.", "r²SCAN+U relaxation, 2 runs (18 atoms, spin-polarised): 8 s (32 k-points, 5 steps) and 15 s (48 k-points, 6 steps) on 16 vCPUs (AMD EPYC).", "r²SCAN+U single point (18 atoms, 48 k-points, light settings): 14 s on 4 vCPUs (AMD EPYC).", "r²SCAN+U single point with band energies, 2 runs (18 atoms, 192 k-points, spin-polarised): 45 s (bands at 36 k-points) and 98 s (bands at 48 k-points) on 4 vCPUs.", "Together these used 71 vCPU-minutes."]}}